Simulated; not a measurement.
{"formula": "Tl3Cu2MgF9", "space_group": "Pmm2", "property": "magnetic ordering temperature, exchange couplings and magnons", "method": {"name": "r²SCAN+U (U = 3 eV on Cu) fit to collinear orders' energies, with a classical Monte Carlo", "program": "The DFT code and UppASD 6.0.2", "known_error": "Our tests had too few crystals with such spins to give its error."}, "notes": ["These values belong to the calculated collinear order, which may well not be the real one, and another order would have others.", "The couplings are from the energies of collinear orders, with the relaxed crystal held. 14 runs were made, in cells of up to 60 atoms. The k-meshes have 24 to 48 points.", "The Curie–Weiss temperature is much rougher than an ordering temperature, and can have the wrong sign where couplings compete.", "With the same couplings, quantum spins S would have mean-field and Curie–Weiss temperatures (S + 1)/S times as large as these classical ones.", "With a U the couplings and magnons may still be too strong. Classical spins order too low, which can hide that in the temperature.", "An element's sites are numbered as they come in the structure.", "The values leave out spin–orbit coupling.", "The remaining notes are on the crystal's structure and ground state.", "In our tests on five chlorides and bromides, the gap in r²SCAN with a U was up to 1.5 eV too narrow. We have tested no fluoride, whose gap may be several eV too narrow.", "r²SCAN+U can choose the wrong magnetic order, or give one to a crystal that really has none.", "Where Cu is beyond divalent, the gap and the moments can be false: r²SCAN with a U gave both to LaCuO₃, whose films are paramagnetic metals (Wang et al., arXiv:2504.07369, 2025).", "With a U, an order of the d orbitals can distort a crystal far more than it really does."], "caution": "Some of these results are doubtful; see the notes after them.", "values": {"neel_temperature_K": null}, "structure": {"cell": {"a": 4.016, "b": 4.202, "c": 12.239}, "sites": [["Tl", "1a", 0, 0, 0], ["Tl", "1a", 0, 0, 0.3197], ["Tl", "1a", 0, 0, 0.6562], ["Cu", "1d", 0.5, 0.5, 0.1614], ["Cu", "1d", 0.5, 0.5, 0.8259], ["Mg", "1d", 0.5, 0.5, 0.4889], ["F", "1b", 0, 0.5, 0.1607], ["F", "1b", 0, 0.5, 0.4887], ["F", "1b", 0, 0.5, 0.8266], ["F", "1c", 0.5, 0, 0.1603], ["F", "1c", 0.5, 0, 0.4895], ["F", "1c", 0.5, 0, 0.8269], ["F", "1d", 0.5, 0.5, 0.0023], ["F", "1d", 0.5, 0.5, 0.3216], ["F", "1d", 0.5, 0.5, 0.6533]], "relaxed_in": "r²SCAN+U (U = 3 eV on Cu)", "starting_structure": "a calculated one, made by putting other elements into a structure from the Materials Project or the Crystallography Open Database and relaxing it with the learned potential PET-OMat"}, "ground_state": {"method": "r²SCAN+U", "program": "dft", "energy_above_hull_meV_per_atom": 33, "magnetic_order": "antiferromagnetic"}, "notes_on_the_results": {"notes": ["Without a U, this fit gave KCuF₃ five times its measured temperature, so with spins on Cu none of the figures below is given as a value.", "They are fitted to E = −Σ J e·e over pairs of unit vectors, so a positive J favours parallel spins. There are 8 couplings, out to 8.1 Å, which take in those of longer bonds. The fit has no separate term for 5 bonds within that reach, the shortest at 5.81 Å, so their couplings are either missing or taken in by others. The fit misses the energies by 0.09 meV per spin, where those energies span 23 meV per spin. The spins are Cu1 1.0 and Cu2 1.0 μB, by the orders' net moments. One of the orders lies 1.1 meV per spin below the calculated order.", "The chief couplings in meV, each with the first atom's number of such neighbours and how their spins lie: Cu1–Cu1 −2.5 (2 at 4.02 Å, opposed), −0.20 (2 at 4.20 Å, opposed), −0.31 (4 at 5.81 Å, parallel); Cu2–Cu2 −18.1 (2 at 4.02 Å, opposed), −0.8 (2 at 4.20 Å, opposed); Cu1–Cu2 −1.6 (1 at 4.11 Å, parallel), −0.16 (2 at 5.74 Å, opposed), −0.22 (1 at 8.13 Å, opposed).", "All of one atom's couplings add up to: Cu1 +3.15, Cu2 +36.9 meV. In such a sum each counts as positive where it favours this order. In the model, parallel spins lie 22 meV per spin above this order, with the structure held.", "Cooled in UppASD, the model ends in a spiral or canted state, 1.4 meV per spin below this order. That gain is 12.0% of the cooled state's energy. In that state the Cu1–Cu2 pairs at 4.11 Å that are parallel in this order have a mean cosine of −0.84, and the Cu1–Cu1 pairs at 5.81 Å that are parallel in this order have a mean cosine of −0.09.", "In a classical Monte Carlo (UppASD) the cooled state orders at 33 K, against 147 K in mean field. That state isn't the collinear order that was calculated. In one direction its order has next to no stiffness, since its layers or chains are hardly coupled or since couplings cancel, and a lone layer or chain of such spins never quite orders. So the Monte Carlo's figure is only an estimate: the temperature at which the order spreads across the finite sample that was simulated, or across one of its layers. Whether and where the real crystal orders would depend on its anisotropy and on quantum fluctuations, which are left out. The Curie–Weiss temperature is −95 K for these classical spins.", "The remaining notes are on the crystal's structure and ground state.", "The crystal's relaxation began in space group P4/mmm with 15 atoms in the primitive cell, and didn't keep that symmetry."]}, "run_times": {"this_property": ["r²SCAN+U single point, 14 runs (spin-polarised): from 15 s (30 atoms, 48 k-points) to 2.0 min (60 atoms, 24 k-points) on 16 vCPUs, summing to 12 min.", "UppASD, classical Heisenberg Monte Carlo temperature scan with the model's ground state (4 spins and 20 couplings per cell, supercells of some thousands of spins): 31 s on 16 vCPUs (AMD EPYC).", "Together these used 3.4 vCPU-hours."]}}